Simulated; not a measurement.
{"material": "amorphous SiO₂/largely crystalline HfO₂ with an oxide layer of Al, at 10.9×10¹⁴ cations/cm²", "family": "thinner and thicker dipole layers between amorphous silica and largely crystalline hafnia", "design": {"dopant": "Al", "codopant": null, "share": 50, "cations": 12}, "added_cations_1e14_per_cm2": {"Al": 10.88}, "method": "Learned potentials made this structure. NEP89 quenched the two films, and PET-MAD relaxed them, and then, with every mass set to 25 u, melted the middle of the stack at 5000 K, held it at 3200 K for 4.5 ps, cooled it to 1400 K in 9 ps and then to 100 K, and relaxed it. r²SCAN at 500 eV (PAW, Γ point, dipole correction) then relaxed it for up to 12 steps, towards 0.12 eV/Å. Atoms tagged 0 stayed where the potentials put them, and those tagged 2 moved as one body. The undoped stacks' and crystalline oxides' values were calculated beforehand in the DFT code, with the same PAW files. A threshold shift is the vacuum step of a blank, which is the same stack with a layer of HfO₂, less this stack's. The blank's layer has as many cations as this one. What HSE06 adds to the blank is taken from a blank with eight. No cell was tested for whether bonds still join the silica to the hafnia.", "check_against_measurements": "At this dose the method failed its check. With La, Al and Y, mean shifts from the blank were 0.37 V off, where predicting no shift gives 0.29, though the three came out in the measured order. From the stack with no layer, which wasn't the check's zero, they were 0.20 V off. The measured values were interpolated or scaled from other doses, and the other elements and quantities are unchecked at this one. Measured with Al alone, in other stacks: +40 mV for each 10¹⁴/cm² (Suarez-Segovia et al., IEEE Electron Device Letters), and +0.12 V for 0.56 nm of its oxide (Zheng et al., IEEE Transactions on Electron Devices, 2022).", "limits": "There is no silicon channel, gate metal or fixed charge, and the layer was put at the interface by hand. The potentials have no explicit long-range electrostatics. PET-MAD's energies favour large dipoles more than r²SCAN's do, so it probably exaggerates differences between layers. The slab's free faces can set its gap. The melt's height is fixed by an assumed volume for each oxide, which the added thickness mostly repeats.", "note": "This is one small glass. Its step scatters from glass to glass by 0.6 to 1.2 V, depending on the layer, so only the mean of many is a prediction. A state's shares are as the DFT code divides it among the atoms, and another division would give other shares.", "zero_of_the_shifts": "The blank only adds HfO₂ to HfO₂, which should shift nothing, yet its vacuum step lies 0.41 ± 0.05 V from that of the stack with no layer, for an unknown cause. So the zero of these shifts is unsure by about that much, and those from the blank were mostly more negative than the measured ones.", "threshold_shift_of_all_cells_V": {"mean": 0.295, "standard_error": 0.088, "cells": 125, "mean_from_the_stack_with_no_layer": 0.718}, "r2SCAN": {"vacuum_step_hafnia_less_silica_eV": -1.655, "slab_gap_eV": 4.37, "highest_filled_state_shares": {"O": 0.95, "Si": 0.02, "Hf": 0.01, "Al": 0.02}, "lowest_empty_state_shares": {"O": 0.41, "Si": 0.0, "Hf": 0.58, "Al": 0.01}, "threshold_shift_V": -0.018, "largest_force_left_eV_per_angstrom": 0.096, "dopants": {"Al": {"effective_coordination_number": 3.99, "oxygen_bond_angstrom": 1.785, "share_of_its_oxygens_on_Si": 0.4, "share_of_its_oxygens_on_Hf": 0.6}}, "Si_O_Si_bridges": 40, "oxygens_on_one_Si": 16, "O_O_bonds": 0}, "structure_from_the_learned_potentials": {"cell_angstrom": [10.5, 10.5, 30.0], "elements": "O O O O O Si Si O Si Si Si Si O O O O O O Si O O O Si O Si Si O Si Si O O O O O O Si O O O O Si O O O O Si Si Si O O O Si Si Si O O O O O O O Si O O O Si O O Si Si O O Hf O O O Hf Hf O O O O Hf O O Hf O O Hf O Hf O O O Hf O O O O O Hf Hf O O O O O O O Hf O O O O O O O Hf Hf Hf Hf O O O O O Hf O O Hf Hf O O Hf Hf O O Hf Hf O Hf Hf O O Al O Al O O Al O Al O O O O O O Al O O Al O Al Al Al O Al O Al Al O O O", "tags": "000111011101001011000011101100111010001100010100101011000010011110001111122112112121112111222211122221122222211211121122211122222212112112111221111111111111111111111111111111", "positions_angstrom": [[0.65, 7.372, 8.876], [7.923, 1.244, 9.105], [8.606, 9.774, 6.092], [2.995, 4.499, 11.205], [1.217, 1.009, 11.816], [6.569, 6.452, 10.152], [7.054, 9.508, 6.534], [5.226, 5.552, 9.996], [8.735, 2.613, 9.34], [7.462, 4.052, 11.753], [3.577, 5.791, 7.467], [0.978, 1.739, 13.22], [9.646, 9.429, 8.399], [1.666, 3.479, 5.54], [9.093, 7.795, 10.572], [0.365, 2.667, 7.638], [1.32, 10.334, 16.911], [6.402, 7.925, 10.805], [6.63, 6.561, 7.27], [2.725, 1.775, 7.161], [2.504, 6.864, 6.868], [7.392, 6.573, 8.714], [3.088, 3.49, 12.441], [1.559, 3.219, 12.993], [9.061, 1.546, 15.011], [6.426, 0.661, 8.842], [5.604, 0.81, 10.232], [8.449, 5.511, 14.231], [10.016, 9.482, 6.831], [9.395, 3.806, 5.767], [8.49, 3.482, 10.668], [7.323, 5.6, 11.3], [3.229, 9.342, 12.414], [0.58, 0.2, 6.648], [7.509, 1.484, 14.634], [1.262, 1.297, 7.651], [8.175, 3.65, 8.08], [7.003, 2.709, 5.841], [2.131, 5.684, 15.594], [3.494, 7.059, 11.091], [0.353, 3.848, 6.491], [1.536, 0.612, 9.08], [5.041, 6.431, 7.558], [3.809, 2.149, 11.87], [3.737, 4.37, 6.721], [3.621, 7.786, 12.528], [5.783, 1.675, 6.15], [3.136, 2.977, 6.156], [5.664, 0.574, 12.791], [4.432, 2.27, 5.423], [1.856, 0.976, 14.379], [7.929, 3.869, 6.493], [3.644, 5.654, 10.324], [0.589, 0.663, 10.38], [6.676, 9.743, 8.107], [6.801, 7.912, 6.365], [5.627, 1.62, 7.784], [6.175, 0.134, 5.708], [1.939, 5.635, 18.789], [0.434, 5.36, 7.108], [0.163, 8.031, 6.415], [10.184, 8.475, 9.613], [0.269, 9.597, 10.618], [6.222, 3.013, 11.729], [4.955, 7.507, 13.396], [0.928, 6.899, 7.321], [2.892, 5.455, 8.898], [7.207, 5.324, 6.383], [5.331, 1.62, 11.645], [2.396, 0.353, 15.822], [0.474, 7.776, 15.49], [0.206, 9.316, 13.489], [8.651, 5.135, 20.494], [1.526, 0.12, 22.564], [10.27, 8.225, 24.574], [1.272, 9.226, 20.064], [9.276, 8.694, 14.603], [3.273, 1.536, 23.048], [6.87, 1.443, 20.868], [10.14, 1.128, 20.872], [6.774, 0.166, 24.519], [10.191, 5.237, 17.19], [10.271, 6.785, 23.051], [8.024, 9.479, 12.919], [3.255, 3.971, 20.632], [7.01, 7.833, 19.493], [5.022, 7.899, 22.761], [2.717, 9.328, 15.21], [1.507, 0.591, 20.374], [4.016, 9.084, 19.703], [5.022, 9.373, 24.149], [8.533, 5.371, 22.565], [3.272, 0.167, 24.521], [8.519, 7.897, 22.763], [3.558, 2.472, 18.044], [3.58, 1.214, 16.469], [7.934, 5.088, 15.754], [6.768, 8.225, 24.577], [5.022, 2.651, 22.757], [6.774, 5.416, 24.52], [5.022, 4.122, 24.148], [1.406, 4.838, 20.555], [6.735, 9.381, 20.72], [10.275, 5.416, 24.524], [3.272, 5.418, 24.522], [3.273, 8.227, 24.575], [8.533, 0.119, 22.565], [1.525, 5.37, 22.565], [10.274, 0.165, 24.522], [8.39, 0.169, 20.389], [1.96, 1.86, 18.922], [8.523, 2.648, 22.762], [5.223, 1.552, 18.931], [0.729, 7.74, 18.005], [5.442, 6.606, 18.683], [1.522, 7.898, 22.764], [8.432, 6.426, 18.845], [2.403, 7.793, 19.407], [3.271, 6.787, 23.05], [6.77, 6.786, 23.051], [1.523, 9.372, 24.15], [7.51, 3.69, 17.878], [6.789, 6.527, 20.965], [2.208, 7.329, 13.368], [5.027, 0.124, 22.564], [10.274, 2.975, 24.572], [8.523, 9.371, 24.15], [6.771, 2.977, 24.574], [1.525, 2.648, 22.76], [1.525, 4.121, 24.149], [7.856, 9.893, 17.215], [3.275, 2.976, 24.574], [8.69, 8.094, 16.625], [4.872, 5.088, 20.385], [6.772, 1.538, 23.049], [10.344, 6.348, 20.949], [6.797, 4.028, 20.312], [8.526, 4.122, 24.149], [5.021, 0.099, 20.416], [4.837, 4.135, 18.535], [6.084, 5.068, 17.162], [10.274, 1.535, 23.048], [5.024, 5.372, 22.563], [6.152, 9.032, 17.905], [6.786, 2.509, 19.218], [10.16, 3.911, 20.158], [1.097, 6.499, 14.437], [2.43, 3.648, 16.779], [3.157, 7.991, 17.461], [6.149, 7.685, 14.629], [9.939, 1.72, 13.664], [1.6, 8.587, 16.648], [7.759, 7.02, 14.026], [3.356, 1.093, 21.016], [3.757, 4.18, 13.706], [7.874, 1.047, 18.554], [6.748, 9.326, 15.149], [3.255, 6.588, 20.856], [1.935, 9.264, 13.567], [10.078, 1.848, 9.937], [9.218, 10.489, 15.664], [8.907, 4.024, 16.827], [10.024, 5.816, 14.057], [4.884, 7.873, 17.459], [3.357, 4.349, 15.36], [7.853, 8.445, 11.546], [7.994, 4.286, 13.278], [6.872, 0.064, 13.842], [4.961, 4.163, 15.983], [1.473, 5.09, 17.179], [9.69, 7.006, 17.654], [9.53, 2.619, 16.093], [5.618, 6.931, 16.139], [8.613, 9.145, 18.996]]}, "structure_after_r2SCAN": {"cell_angstrom": [10.5, 10.5, 30.0], "elements": "O O O O O Si Si O Si Si Si Si O O O O O O Si O O O Si O Si Si O Si Si O O O O O O Si O O O O Si O O O O Si Si Si O O O Si Si Si O O O O O O O Si O O O Si O O Si Si O O Hf O O O Hf Hf O O O O Hf O O Hf O O Hf O Hf O O O Hf O O O O O Hf Hf O O O O O O O Hf O O O O O O O Hf Hf Hf Hf O O O O O Hf O O Hf Hf O O Hf Hf O O Hf Hf O Hf Hf O O Al O Al O O Al O Al O O O O O O Al O O Al O Al Al Al O Al O Al Al O O O", "tags": "000111011101001011000011101100111010001100010100101011000010011110001111122112112121112111222211122221122222211211121122211122222212112112111221111111111111111111111111111111", "positions_angstrom": [[0.65, 7.372, 8.876], [7.923, 1.244, 9.105], [8.606, 9.774, 6.092], [3.04, 4.364, 11.181], [1.306, 1.003, 11.778], [6.568, 6.395, 10.146], [7.054, 9.508, 6.534], [5.269, 5.426, 9.951], [8.752, 2.607, 9.317], [7.53, 4.022, 11.734], [3.577, 5.791, 7.467], [1.11, 1.603, 13.243], [9.646, 9.429, 8.399], [1.666, 3.479, 5.54], [9.084, 7.783, 10.548], [0.365, 2.667, 7.638], [1.538, 10.116, 16.92], [6.38, 7.872, 10.793], [6.63, 6.561, 7.27], [2.725, 1.775, 7.161], [2.504, 6.864, 6.868], [7.392, 6.573, 8.714], [3.21, 3.417, 12.467], [1.739, 3.086, 13.151], [9.235, 1.325, 15.05], [6.426, 0.661, 8.842], [5.645, 0.763, 10.257], [8.616, 5.355, 14.234], [10.016, 9.482, 6.831], [9.395, 3.806, 5.767], [8.544, 3.538, 10.606], [7.301, 5.577, 11.343], [3.35, 9.204, 12.415], [0.58, 0.2, 6.648], [7.663, 1.285, 14.765], [1.262, 1.297, 7.651], [8.175, 3.65, 8.08], [7.003, 2.709, 5.841], [2.314, 5.516, 15.611], [3.601, 6.93, 11.1], [0.353, 3.848, 6.491], [1.536, 0.612, 9.08], [5.041, 6.431, 7.558], [3.927, 2.062, 11.949], [3.737, 4.37, 6.721], [3.764, 7.654, 12.529], [5.783, 1.675, 6.15], [3.136, 2.977, 6.156], [5.833, 0.509, 12.831], [4.432, 2.27, 5.423], [1.96, 0.715, 14.344], [7.929, 3.869, 6.493], [3.689, 5.54, 10.307], [0.6, 0.653, 10.379], [6.676, 9.743, 8.107], [6.801, 7.912, 6.365], [5.627, 1.62, 7.784], [6.175, 0.134, 5.708], [2.206, 5.367, 18.777], [0.434, 5.36, 7.108], [0.163, 8.031, 6.415], [10.183, 8.474, 9.609], [0.266, 9.593, 10.62], [6.329, 2.941, 11.742], [5.104, 7.389, 13.392], [0.928, 6.899, 7.321], [2.892, 5.455, 8.898], [7.207, 5.324, 6.383], [5.446, 1.546, 11.693], [2.572, 0.129, 15.791], [0.678, 7.63, 15.468], [0.332, 9.088, 13.4], [8.926, 4.854, 20.468], [1.812, -0.204, 22.548], [10.556, 7.902, 24.558], [1.58, 8.988, 20.002], [9.452, 8.463, 14.556], [3.559, 1.213, 23.031], [7.132, 1.143, 20.844], [10.421, 0.837, 20.856], [7.06, -0.157, 24.503], [10.4, 5.013, 17.171], [10.557, 6.462, 23.034], [8.085, 9.327, 12.951], [3.532, 3.688, 20.658], [7.255, 7.557, 19.485], [5.307, 7.576, 22.744], [2.893, 9.114, 15.186], [1.792, 0.345, 20.339], [4.347, 8.751, 19.675], [5.308, 9.049, 24.133], [8.819, 5.048, 22.549], [3.558, -0.156, 24.504], [8.805, 7.574, 22.747], [3.842, 2.231, 17.936], [3.8, 0.987, 16.356], [8.141, 4.851, 15.742], [7.054, 7.902, 24.561], [5.308, 2.327, 22.741], [7.06, 5.092, 24.503], [5.308, 3.799, 24.132], [1.689, 4.549, 20.536], [7.021, 9.101, 20.715], [10.561, 5.093, 24.508], [3.558, 5.094, 24.506], [3.559, 7.904, 24.559], [8.819, -0.204, 22.549], [1.81, 5.046, 22.549], [10.56, -0.158, 24.506], [8.671, -0.118, 20.363], [2.302, 1.607, 18.892], [8.809, 2.325, 22.746], [5.475, 1.28, 18.888], [0.977, 7.462, 17.98], [5.694, 6.33, 18.659], [1.808, 7.574, 22.748], [8.69, 6.17, 18.839], [2.673, 7.516, 19.382], [3.557, 6.464, 23.033], [7.056, 6.463, 23.034], [1.809, 9.049, 24.134], [7.713, 3.424, 17.834], [7.068, 6.228, 20.948], [2.371, 7.164, 13.368], [5.313, -0.2, 22.548], [10.56, 2.652, 24.556], [8.809, 9.048, 24.133], [7.057, 2.653, 24.557], [1.811, 2.325, 22.744], [1.811, 3.798, 24.133], [8.069, 9.638, 17.198], [3.561, 2.652, 24.558], [8.903, 7.85, 16.602], [5.138, 4.796, 20.371], [7.058, 1.215, 23.033], [10.628, 6.059, 20.931], [7.077, 3.728, 20.283], [8.812, 3.798, 24.133], [5.303, -0.19, 20.388], [5.077, 3.877, 18.513], [6.288, 4.806, 17.113], [10.56, 1.211, 23.032], [5.31, 5.049, 22.547], [6.4, 8.762, 17.91], [7.046, 2.222, 19.186], [10.437, 3.634, 20.12], [1.284, 6.331, 14.445], [2.636, 3.438, 16.745], [3.397, 7.771, 17.44], [6.292, 7.51, 14.635], [10.066, 1.564, 13.683], [1.825, 8.365, 16.646], [7.898, 6.842, 14.061], [3.645, 0.774, 21.0], [3.923, 4.191, 13.664], [8.133, 0.781, 18.537], [6.861, 9.144, 15.202], [3.518, 6.295, 20.836], [2.058, 9.094, 13.561], [10.073, 1.826, 9.956], [9.415, 10.248, 15.626], [9.122, 3.794, 16.819], [10.185, 5.696, 14.069], [5.12, 7.622, 17.474], [3.538, 4.193, 15.338], [7.836, 8.406, 11.516], [8.153, 4.185, 13.231], [6.979, -0.086, 13.915], [5.134, 3.891, 15.959], [1.676, 4.871, 17.176], [9.911, 6.781, 17.639], [9.764, 2.375, 16.129], [5.801, 6.682, 16.121], [8.865, 8.87, 18.971]]}, "run_times": ["melt and quench of 2 cells with the learned potential PET-MAD, 64 runs (174 atoms): 3,056 to 6,190 s each on 4 vCPUs (AMD EPYC).", "r²SCAN relaxation, 128 runs (174 atoms): 103 to 1,002 s each on 16 vCPUs (AMD EPYC, Intel Xeon).", "HSE06 single point, 4 runs (174 atoms): 357 to 930 s each on 16 vCPUs (AMD EPYC, Intel Xeon)."]}